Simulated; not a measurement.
{"molecule": "GeCpMe3", "what": "The cross section and rate for the ionisation of (cyclopentadienyl)trimethylgermane by electrons, with its polarisability, in the gas", "formula": "C8H14Ge", "ligands": {"Cp": "cyclopentadienyl", "Me": "methyl"}, "about": "Each species is calculated as one molecule in vacuum, in its lowest form found. Molecules are chosen to fill series, and some have never been made.", "series": ["The ions of MCpMe3, in the gas", "The ions of GeMe3X, in the gas"], "method": {"structure": "The lowest form found of the neutral, a singlet, from starts that the learned potential OrbMol-v2 proposed. It was relaxed in ωB97X-D3(BJ), in PySCF.", "cross_section": "The binary-encounter-Bethe (BEB) model of Kim and Rudd (Phys. Rev. A 50, 3954), a formula with no fitted constant, on the binding and kinetic energies of Hartree–Fock orbitals from PySCF 2.15.1. Those are in def2-TZVP. The level with the largest share (100%) of the orbital that ωB97X-D3(BJ)'s ion lacks is moved to ωB97M-V's vertical ionisation energy, as is any that lies above that, and the others keep Hartree–Fock's energies, which are often too deep. The rates depend strongly on those levels, so they're rougher than the peak. It's the total over all the ions that a collision gives, but leaves out excitation followed by autoionisation. Orbitals of like energies are listed together. Atoms beyond Ne have that basis uncontracted, and SBKJC core potentials, after Huo and Kim (Chem. Phys. Lett. 319, 576). Ionisation from those cores is left out.", "on_G₀W₀'s_levels": "The same sum, on ωB97X-D3(BJ)'s orbitals in that basis, with their binding energies from PySCF's G₀W₀ (density-fitted, by analytic continuation), and with no level moved. Each estimates a band of the photoelectron spectrum, without spin–orbit coupling, though beyond about 20 eV a real band often breaks up into satellites. Levels that DFT puts deeper than 40 eV only keep DFT's energies, and are marked so. A level's make-up is Löwdin's, in the free atoms' orbitals.", "dipole_and_polarisability": "ωB97M-V without its VV10 term, in PySCF, with all electrons in x2c-TZVPPall and diffuse functions. The polarisability is the electronic part alone, from the dipole in small static fields."}, "checks_against_measurements": ["On 13 measured peak cross sections of main-group molecules (etchants, CO2 and halides of Si, Ga, Ge and Sn), BEB on Hartree–Fock's levels is off by a mean of 1.54 Å² (20.6%), and it misses the limits that were set beforehand (20% in values, 50% in their differences, and 85% of those with the right sign). Its mean signed error is -9.8%, and its largest is 3.71 Å². Its differences between related molecules are 38% off, and 10 of the 11 that are clearly not zero have the right sign. On those 13, BEB on G₀W₀'s levels is off by 22.7%, and misses the limits too. On 7 more (alcohols, oxides of nitrogen and C2H2), which are too few to judge, the two are off by 12.5% and 20.6%, or 16.1% and 19.5% with a rough value for SiMe4.", "The rates, and the cross sections away from the peak, aren't checked.", "On 240 measured photoelectron bands up to 20 eV, of 50 small closed-shell molecules with no metal (matched in order), G₀W₀ is off by a mean of 0.24 eV (1.6%) and at most 1.0 eV, which passes the limit of 3% that was set beforehand. On 58 measured first bands of closed shells, many with heavy atoms, G₀W₀ is off by a mean of 0.15 eV (1.3%) and at most 0.5 eV, which passes the limit of 3% that was set beforehand. Radicals' aren't checked.", "On 16 measured polarisabilities (of hydrides, halides, three metallocenes and OsO4), ωB97M-V is off by a mean of 0.31 Å³ (3.6%), which passes the limit of 6% that was set beforehand, as do its trends. It had no case like this one, so this counts as unchecked."], "vertical_ionisation_energy_eV": {"ωB97M-V": 8.04, "PBE0-D3(BJ)": 7.93, "r²SCAN-D4": 7.86, "B2GP-PLYP-D3(BJ)": 8.07}, "Hartree–Fock_orbitals_[binding_eV,kinetic_eV,electrons]": [[8.2, 29.3, 2, "moved to the ionisation energy"], [9.6, 28.5, 2], [11.2, 27.6, 4], [12.8, 29.0, 2], [13.9, 35.2, 4], [14.4, 30.5, 2], [14.6, 27.0, 4], [14.9, 26.7, 2], [15.0, 31.0, 2], [15.2, 25.7, 4], [15.6, 23.3, 2], [17.5, 20.9, 2], [18.8, 25.5, 2], [19.7, 34.8, 2], [20.2, 34.9, 2], [25.0, 33.0, 4], [25.4, 37.4, 2], [26.0, 42.2, 2], [26.4, 29.6, 2], [31.2, 37.8, 2], [305.2, 435.9, 16]], "BEB_cross_section_Å²": {"10 eV": 0.526, "12 eV": 1.46, "15 eV": 3.47, "20 eV": 8.58, "30 eV": 16.0, "50 eV": 22.0, "70 eV": 23.2, "100 eV": 22.3, "200 eV": 17.4, "500 eV": 10.1, "1000 eV": 6.08}, "its_peak": {"eV": 72, "Å²": 23.2}, "BEB_rate_coefficient_for_Maxwellian_electrons_m³_per_s": {"kT = 2 eV": {"value": 8.1e-16, "with_the_methods'_highest_and_lowest_ionisation_energies": [8e-16, 8.7e-16]}, "kT = 3 eV": {"value": 5.5e-15, "with_the_methods'_highest_and_lowest_ionisation_energies": [5.5e-15, 5.7e-15]}, "kT = 5 eV": {"value": 3.3e-14, "with_the_methods'_highest_and_lowest_ionisation_energies": [3.2e-14, 3.3e-14]}, "kT = 10 eV": {"value": 1.6e-13, "with_the_methods'_highest_and_lowest_ionisation_energies": [1.6e-13, 1.7e-13]}}, "on_G₀W₀'s_levels": {"G₀W₀_levels_[binding_eV,kinetic_eV,electrons,make-up]": [[8.2, 31.3, 2, "99% C 2p"], [9.3, 29.9, 2, "81% C 2p"], [10.6, 28.6, 4, "68% C 2p"], [11.8, 31.1, 2, "80% C 2p"], [12.7, 35.8, 4, "76% C 2p"], [13.5, 30.1, 4, "65% C 2p, 32% H 1s"], [13.7, 31.7, 2, "65% C 2p, 32% H 1s"], [13.9, 27.5, 4, "62% C 2p, 34% H 1s"], [14.3, 24.4, 6, "61% C 2p, 31% H 1s"], [16.0, 22.2, 2, "58% C 2p"], [17.0, 25.9, 2, "59% C 2p, 27% H 1s"], [17.5, 35.6, 2, "50% C 2p, 24% C 2s"], [17.9, 35.1, 2, "46% C 2p, 26% C 2s"], [22.0, 34.0, 4, "52% C 2s, 38% H 1s"], [22.1, 40.5, 4, "55% C 2s, 25% C 2p"], [22.9, 28.9, 2, "47% C 2s, 26% H 1s"], [26.3, 38.3, 2, "66% C 2s, 22% C 2p"], [279.2, 435.5, 16, "99% C 1s", "DFT's"]], "BEB_cross_section_Å²": {"10 eV": 0.501, "12 eV": 1.63, "15 eV": 4.46, "20 eV": 10.4, "30 eV": 18.8, "50 eV": 25.0, "70 eV": 26.0, "100 eV": 24.9, "200 eV": 19.3, "500 eV": 11.1, "1000 eV": 6.65}, "its_peak": {"eV": 68, "Å²": 26.0}, "BEB_rate_coefficient_for_Maxwellian_electrons_m³_per_s": {"kT = 2 eV": 9.1e-16, "kT = 3 eV": 6.5e-15, "kT = 5 eV": 3.9e-14, "kT = 10 eV": 1.9e-13}, "agreement": "Its first level, at 8.22 eV, is 2% above ωB97M-V's vertical ionisation energy. Its peak is 12% above that on Hartree–Fock's levels, and its rate at kT = 3 eV is 17% above theirs."}, "in_ωB97M-V": {"dipole_moment_D": 1.16, "mean_polarisability_Å³": 18.5}, "atoms_in_ωB97X-D3(BJ)_Å": "Ge 0.000 0.000 0.000; C 1.350 -2.353 -0.720; C 1.432 -2.583 -2.057; C 0.105 -2.435 -2.646; C -0.780 -2.116 -1.664; C -0.043 -1.959 -0.383; H 2.170 -2.394 0.000; H 2.339 -2.832 -2.613; H -0.127 -2.556 -3.706; H -1.852 -1.943 -1.783; H -0.491 -2.422 0.511; C 1.125 0.281 1.571; H 2.169 0.009 1.356; H 1.100 1.339 1.875; H 0.773 -0.328 2.418; C -1.826 0.571 0.391; H -1.843 1.638 0.663; H -2.245 -0.004 1.231; H -2.474 0.429 -0.487; C 0.709 0.952 -1.540; H 0.845 2.017 -1.294; H 0.021 0.872 -2.394; H 1.679 0.530 -1.837", "run_times": ["ωB97X-D3(BJ) relaxations of a neutral species, with its vibrations, and its single points in four functionals and with spin–orbit coupling, and its ions at that structure, its Hartree–Fock orbitals and its dipole in small fields, in PySCF (23 atoms): 1,172 s on 8 vCPUs (Intel Xeon).", "ωB97X-D3(BJ) single points of a neutral and its cation, with the neutral's Hartree–Fock orbitals and G0W0 levels, in PySCF (23 atoms): 220 s on 8 vCPUs (AMD EPYC)."]}